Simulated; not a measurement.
{"formula": "Sr2ZnGa", "space_group": "Fm-3m", "property": "plasma frequency and Fermi velocity", "method": {"name": "r²SCAN", "program": "The DFT code and BoltzTraP2 26.3.1", "known_error": "In our tests on 28 metals, its plasma frequencies missed the measured ones by 13% in the median and were mostly too high, most of all in the magnets Fe and FeSn, at 1.7 and 2.6 times the measured."}, "notes": ["BoltzTraP2 interpolated the bands from 72 irreducible k-points. The sums over the Fermi surface are at 300 K, without spin–orbit coupling. The plasma frequency is Drude's, unscreened. All electrons are taken to have one mean free path λ, which isn't calculated. Correlations that make electrons heavier are left out."], "values": {"plasma_frequency_eV": 4.81, "rms_fermi_velocity_1e5_m_per_s": 5.76, "resistivity_times_mean_free_path_1e-16_ohm_m2": 13.9}, "structure": {"cell": {"a": 7.762}, "sites": [["Sr", "8c", 0.25, 0.25, 0.25], ["Zn", "4a", 0, 0, 0], ["Ga", "4b", 0.5, 0.5, 0.5]], "relaxed_in": "r²SCAN", "starting_structure": "a calculated one from the Materials Project"}, "ground_state": {"method": "r²SCAN", "program": "dft", "energy_above_hull_meV_per_atom": 63, "magnetic_order": "none"}, "notes_on_the_results": {"notes": ["On their own k-mesh, these sums have 0.78 states per eV and atom at the Fermi level.", "The remaining notes are on the crystal's structure and ground state.", "Another structure of this formula, one from Alexandria in space group P2_1/m, lies 46 meV per atom below the crystal."]}, "run_times": {"this_property": ["r²SCAN single point with band energies, 3 runs (4 atoms, 7×7×7 k-mesh): from 10 s (bands at 35 k-points) to 17 s (bands at 320 k-points) on 4 vCPUs (Intel Xeon), summing to 40 s.", "BoltzTraP2, band interpolation and Boltzmann transport, 2 runs (4 atoms, 3 bands): 8 s (35 irreducible k-points) and 8 s (72 irreducible k-points) on 4 vCPUs (AMD EPYC).", "Together these used 3.7 vCPU-minutes."]}}